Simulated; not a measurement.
{"material": "amorphous La₀.₆Hf₀.₄O₁.₇ on InAlAs₂", "family": "amorphous insulators on silicon, germanium and other cubic channels", "design": {"channel": "InAlAs2", "host": "La", "guest": "Hf", "share": 0.4, "nitrogen": 0}, "what": "one periodic stack of amorphous La₀.₆Hf₀.₄O₁.₇ and InAlAs₂(001), with two interfaces", "formula": "Al24Hf20In24La30As40O97", "method": "A stack is periodic, with two abrupt interfaces on InAlAs₂(001), and has no native oxide, interlayer, hydrogen or fixed charge. Both of the channel's faces end in Al and In. The insulator has just enough extra anions to take the electrons of the faces' cut bonds. The channel is an unstrained, ordered cell of eight atoms, and not a random alloy. The insulator was melted and quenched between the faces by the learned potential PET-MAD, with every mass set to 25 u, under restraints that keep the channel whole, its back bonds free of anions, the anions apart and the film unpolarised. Then r²SCAN relaxed it for up to about eight steps at one k-point, with the channel's inner planes held, and lined up the two sides by the potentials at their atoms. The insulator's edges are medians over 6 cells of the glass alone, which PET-MAD quenched and r²SCAN relaxed. They are from PBE0 with 1/ε∞ of exact exchange, in one snapshot of PET-MAD's zero-point and 300 K vibrations. The channel's edges are HSE06's at r²SCAN's lattice, with the valence edge raised as spin–orbit coupling raises r²SCAN's. The code is our DFT code, but for the channel's lattice and spin–orbit shift and the glass's ε∞, which are VASP's.", "check_against_measurements": {"summary": "This method failed its check, against internal photoemission from one group on 12 channels and photoemission from seven groups on silicon. Between channels, a change in the insulator's conduction edge over the channel's valence edge was 0.68 eV off (root mean square), where 0.5 was allowed and predicting no change gives 0.70. A change of insulator was 0.69 eV off for electrons, against 0.64, and 0.87 for holes, against 0.92. Without silica, both were about twice as far off as predicting no change. Against internal photoemission, the conduction edges of insulators other than silica lay 0.5 eV too low on silicon, on average, and 0.5 eV too high on germanium. Barriers for holes were 0.7 eV too high on average, and Al₂O₃'s and HfO₂'s on silicon 0.9 to 2.3 eV too high. Nine of the alloy channels weren't compared, SiGe among them. The channel's gap, which the barrier for electrons subtracts, is unchecked, as are the density, the permittivity and the bonds.", "properties": {}}, "caveats": ["The potential feels no long-range field, and it sets where the ions near the interface end up, and so the interface's dipole. Melting eight pairs again in r²SCAN moved their mean barriers by up to 0.7 eV, and the standard errors leave that out.", "A stack has a gap if r²SCAN gives it over 0.3 eV at its one k-point. The others are averaged in, and the mean is unsound if they are the majority.", "By our own rule, a cell is partly crystallised if its cations' strongest Bragg peak is over half a perfect crystal's. Glassy ones have 0.15 to 0.4 of it, and some lie between.", "The hybrid's gaps of these glasses can miss those of real films by about 2 eV either way. Silica's is 9.9 eV against a measured 8.9 (Afanas'ev and Stesmans, 2000)."], "this_stack": {"electron_barrier_ev": 2.14, "hole_barrier_ev": 2.167, "r2scan_gap_at_one_k_point_ev": 2.141}, "mean_of_all_stacks": {"electron_barrier_ev": 2.003, "hole_barrier_ev": 2.304, "percent_with_a_gap": 100.0}, "partly_crystallised": false, "strongest_bragg_peak_of_the_cations": 0.242, "mean_atom_of_the_channel_faces": {"bonds_to_insulator_anions": 2.062, "bonds_to_insulator_cations": 0.0, "bonds_along_the_face": 0.0, "share_with_under_four_bonds": 0.0}, "largest_force_left_ev_angstrom": 0.082, "quench_ps": 13.8, "structure_from_learned_potential": {"lattice_angstrom": [[11.771, 0.0, 0.0], [0.0, 11.771, 0.0], [0.0, 0.0, 33.369]], "sites_fractional": [["Al", 0.0213, 0.0113, 0.4415], ["In", 0.2264, 0.2186, 0.4326], ["Al", 0.036, 0.5174, 0.4487], ["In", 0.2414, 0.7393, 0.4408], ["Al", 0.5424, 0.9824, 0.4566], ["In", 0.7147, 0.2248, 0.4315], ["Al", 0.5304, 0.5251, 0.4486], ["In", 0.7473, 0.7342, 0.4324], ["As", 0.1074, 0.3751, 0.3974], ["As", 0.3992, 0.1182, 0.3998], ["As", 0.1179, 0.8743, 0.397], ["As", 0.3966, 0.6271, 0.4009], ["As", 0.6043, 0.3837, 0.397], ["As", 0.8885, 0.1255, 0.397], ["As", 0.6144, 0.8761, 0.3962], ["As", 0.904, 0.6178, 0.3988], ["Al", 0.9981, 0.2522, 0.3523], ["In", 0.2579, 0.0049, 0.3536], ["Al", 0.0021, 0.7506, 0.3525], ["In", 0.2524, 0.4996, 0.3551], ["Al", 0.4924, 0.2486, 0.3529], ["In", 0.7518, 0.0005, 0.3524], ["Al", 0.4998, 0.7507, 0.3528], ["In", 0.7542, 0.4995, 0.3536], ["As", 0.1142, 0.125, 0.3087], ["As", 0.3858, 0.375, 0.3087], ["As", 0.1142, 0.625, 0.3087], ["As", 0.3858, 0.875, 0.3087], ["As", 0.6142, 0.125, 0.3087], ["As", 0.8858, 0.375, 0.3087], ["As", 0.6142, 0.625, 0.3087], ["As", 0.8858, 0.875, 0.3087], ["Al", 0.0, 0.0, 0.2646], ["In", 0.25, 0.25, 0.2646], ["Al", 0.0, 0.5, 0.2646], ["In", 0.25, 0.75, 0.2646], ["Al", 0.5, 0.0, 0.2646], ["In", 0.75, 0.25, 0.2646], ["Al", 0.5, 0.5, 0.2646], ["In", 0.75, 0.75, 0.2646], ["As", 0.1142, 0.375, 0.2205], ["As", 0.3858, 0.125, 0.2205], ["As", 0.1142, 0.875, 0.2205], ["As", 0.3858, 0.625, 0.2205], ["As", 0.6142, 0.375, 0.2205], ["As", 0.8858, 0.125, 0.2205], ["As", 0.6142, 0.875, 0.2205], ["As", 0.8858, 0.625, 0.2205], ["Al", 0.0, 0.25, 0.1764], ["In", 0.25, 0.0, 0.1764], ["Al", 0.0, 0.75, 0.1764], ["In", 0.25, 0.5, 0.1764], ["Al", 0.5, 0.25, 0.1764], ["In", 0.75, 0.0, 0.1764], ["Al", 0.5, 0.75, 0.1764], ["In", 0.75, 0.5, 0.1764], ["As", 0.1142, 0.125, 0.1323], ["As", 0.3858, 0.375, 0.1323], ["As", 0.1142, 0.625, 0.1323], ["As", 0.3858, 0.875, 0.1323], ["As", 0.6142, 0.125, 0.1323], ["As", 0.8858, 0.375, 0.1323], ["As", 0.6142, 0.625, 0.1323], ["As", 0.8858, 0.875, 0.1323], ["Al", 0.9995, 0.0047, 0.0886], ["In", 0.2533, 0.2457, 0.086], ["Al", 0.0022, 0.4956, 0.0878], ["In", 0.2593, 0.7439, 0.0885], ["Al", 0.5047, 0.9955, 0.0879], ["In", 0.7571, 0.2439, 0.0884], ["Al", 0.5032, 0.4994, 0.0875], ["In", 0.7504, 0.7491, 0.0871], ["As", 0.1133, 0.3697, 0.041], ["As", 0.3959, 0.1186, 0.0424], ["As", 0.1242, 0.8834, 0.0487], ["As", 0.4062, 0.6329, 0.0412], ["As", 0.6141, 0.3621, 0.0448], ["As", 0.8972, 0.1299, 0.0391], ["As", 0.6176, 0.8742, 0.0397], ["As", 0.8862, 0.6193, 0.0429], ["Al", 0.9907, 0.2688, 0.9891], ["In", 0.2811, 0.9695, 0.0019], ["Al", 0.0318, 0.7426, 0.0079], ["In", 0.2388, 0.5262, 0.0092], ["Al", 0.5249, 0.2246, 0.9964], ["In", 0.7365, 0.0244, 0.9999], ["Al", 0.4985, 0.7686, 0.9877], ["In", 0.7663, 0.4605, 0.0029], ["O", 0.5133, 0.0215, 0.8553], ["Hf", 0.2968, 0.7278, 0.8377], ["La", 0.6938, 0.1098, 0.9019], ["O", 0.9434, 0.5852, 0.9203], ["Hf", 0.6447, 0.7255, 0.5211], ["La", 0.3093, 0.4286, 0.829], ["Hf", 0.349, 0.9964, 0.6149], ["O", 0.8816, 0.8993, 0.5685], ["O", 0.7355, 0.5172, 0.9443], ["O", 0.3666, 0.6658, 0.6413], ["O", 0.8916, 0.3652, 0.9711], ["O", 0.2955, 0.3073, 0.759], ["La", 0.0481, 0.6723, 0.7605], ["O", 0.1676, 0.5029, 0.7798], ["O", 0.0899, 0.9126, 0.534], ["O", 0.6874, 0.1, 0.5593], ["Hf", 0.3054, 0.3004, 0.6132], ["Hf", 0.2093, 0.4278, 0.7243], ["La", 0.7946, 0.7113, 0.9515], ["O", 0.8922, 0.7189, 0.7997], ["O", 0.2316, 0.0085, 0.8172], ["La", 0.5723, 0.8923, 0.7929], ["Hf", 0.5099, 0.1481, 0.8175], ["La", 0.1915, 0.7279, 0.662], ["O", 0.7615, 0.2717, 0.4905], ["O", 0.9672, 0.8521, 0.8737], ["Hf", 0.9397, 0.83, 0.5197], ["Hf", 0.0335, 0.9724, 0.5948], ["La", 0.0051, 0.3871, 0.8016], ["La", 0.5404, 0.4727, 0.6804], ["O", 0.0465, 0.2, 0.9471], ["O", 0.253, 0.3054, 0.8975], ["O", 0.6488, 0.1231, 0.7788], ["O", 0.757, 0.9294, 0.7509], ["O", 0.2447, 0.2948, 0.489], ["O", 0.8671, 0.3811, 0.5662], ["Hf", 0.0889, 0.9289, 0.838], ["O", 0.3928, 0.7984, 0.7894], ["O", 0.518, 0.9724, 0.6408], ["O", 0.3758, 0.4982, 0.7243], ["O", 0.7206, 0.8664, 0.6511], ["O", 0.4033, 0.5922, 0.8126], ["Hf", 0.2495, 0.1636, 0.7931], ["La", 0.8934, 0.8781, 0.6997], ["O", 0.0703, 0.0694, 0.8767], ["O", 0.3623, 0.1541, 0.6397], ["O", 0.0865, 0.8279, 0.7156], ["O", 0.6581, 0.8209, 0.5718], ["O", 0.9772, 0.0208, 0.6484], ["La", 0.3575, 0.94, 0.9031], ["O", 0.9374, 0.5784, 0.6208], ["O", 0.2365, 0.6027, 0.5596], ["O", 0.1119, 0.1079, 0.4639], ["La", 0.0303, 0.5008, 0.568], ["La", 0.4967, 0.7911, 0.6737], ["Hf", 0.8219, 0.8104, 0.8429], ["O", 0.9754, 0.9819, 0.7963], ["O", 0.4307, 0.4097, 0.6153], ["O", 0.3525, 0.2126, 0.5616], ["O", 0.2165, 0.5931, 0.8605], ["O", 0.5605, 0.6523, 0.7289], ["O", 0.5834, 0.7097, 0.9514], ["O", 0.6635, 0.736, 0.816], ["O", 0.171, 0.3487, 0.5784], ["La", 0.3803, 0.1928, 0.7081], ["Hf", 0.8634, 0.4353, 0.9118], ["La", 0.1187, 0.6568, 0.918], ["O", 0.1369, 0.2539, 0.8264], ["La", 0.7659, 0.6916, 0.6164], ["O", 0.4667, 0.4562, 0.4884], ["O", 0.7268, 0.4688, 0.7002], ["O", 0.2781, 0.8011, 0.4988], ["O", 0.7574, 0.9704, 0.8358], ["Hf", 0.4213, 0.8732, 0.5243], ["O", 0.0619, 0.3358, 0.7332], ["O", 0.1897, 0.0509, 0.5943], ["O", 0.0062, 0.3724, 0.8796], ["O", 0.1205, 0.5609, 0.6988], ["O", 0.5998, 0.2461, 0.8552], ["O", 0.3705, 0.2342, 0.8304], ["O", 0.6981, 0.5949, 0.5545], ["La", 0.4428, 0.5962, 0.5879], ["O", 0.62, 0.1378, 0.9703], ["O", 0.4215, 0.0181, 0.4881], ["O", 0.4457, 0.3074, 0.9651], ["O", 0.806, 0.9942, 0.9424], ["O", 0.8698, 0.6905, 0.7065], ["O", 0.971, 0.4747, 0.4927], ["O", 0.1985, 0.1035, 0.7364], ["Hf", 0.1017, 0.2376, 0.8894], ["O", 0.4274, 0.7712, 0.8744], ["Hf", 0.4122, 0.6414, 0.7549], ["O", 0.1364, 0.6571, 0.9892], ["O", 0.4538, 0.4703, 0.8848], ["O", 0.0276, 0.6925, 0.5347], ["La", 0.8212, 0.0958, 0.511], ["O", 0.5185, 0.9201, 0.7254], ["O", 0.1612, 0.7936, 0.802], ["O", 0.2656, 0.5154, 0.9474], ["O", 0.3977, 0.8634, 0.9694], ["O", 0.3246, 0.8481, 0.5758], ["O", 0.8, 0.756, 0.4937], ["O", 0.5745, 0.8676, 0.4906], ["Hf", 0.7307, 0.3352, 0.8369], ["La", 0.2643, 0.9086, 0.7477], ["La", 0.283, 0.473, 0.5037], ["La", 0.7443, 0.6093, 0.7641], ["O", 0.7462, 0.7415, 0.8892], ["La", 0.0366, 0.1679, 0.6983], ["O", 0.6377, 0.0932, 0.467], ["O", 0.8594, 0.1202, 0.7287], ["O", 0.2476, 0.3272, 0.673], ["O", 0.7952, 0.2715, 0.893], ["O", 0.2066, 0.834, 0.8786], ["La", 0.012, 0.9852, 0.938], ["O", 0.7201, 0.0957, 0.6385], ["O", 0.8432, 0.2411, 0.8037], ["O", 0.5713, 0.2581, 0.7028], ["Hf", 0.1817, 0.7684, 0.5518], ["O", 0.4078, 0.0903, 0.771], ["O", 0.7816, 0.4811, 0.8598], ["O", 0.307, 0.9083, 0.6626], ["O", 0.4759, 0.7073, 0.5304], ["O", 0.5951, 0.6218, 0.6377], ["La", 0.5728, 0.6371, 0.8811], ["O", 0.4819, 0.9977, 0.5661], ["O", 0.6729, 0.412, 0.7864], ["La", 0.7425, 0.301, 0.7354], ["La", 0.7825, 0.4542, 0.5109], ["La", 0.5082, 0.1629, 0.5281], ["O", 0.9751, 0.8013, 0.9644], ["O", 0.9723, 0.1202, 0.5625], ["La", 0.1638, 0.166, 0.5342], ["O", 0.2131, 0.9986, 0.9459], ["O", 0.3188, 0.7347, 0.7187], ["O", 0.1028, 0.8145, 0.6056], ["La", 0.931, 0.4919, 0.6846], ["O", 0.1642, 0.585, 0.4604], ["O", 0.9258, 0.9506, 0.4753], ["O", 0.6416, 0.6119, 0.4662], ["Hf", 0.3646, 0.3981, 0.9265], ["La", 0.6467, 0.0465, 0.7007], ["Hf", 0.8245, 0.058, 0.7861], ["O", 0.9153, 0.2963, 0.6644], ["La", 0.8456, 0.2197, 0.6081], ["Hf", 0.6489, 0.9736, 0.6026], ["O", 0.9102, 0.5025, 0.7588]]}, "structure_after_r2scan": {"lattice_angstrom": [[11.771, 0.0, 0.0], [0.0, 11.771, 0.0], [0.0, 0.0, 33.369]], "sites_fractional": [["Al", 0.0135, 0.0164, 0.441], ["In", 0.2233, 0.2197, 0.4337], ["Al", 0.0254, 0.5172, 0.4478], ["In", 0.2322, 0.742, 0.44], ["Al", 0.5289, 0.9807, 0.4561], ["In", 0.7033, 0.223, 0.4332], ["Al", 0.524, 0.5239, 0.4479], ["In", 0.7388, 0.7336, 0.4328], ["As", 0.1047, 0.3746, 0.3972], ["As", 0.3963, 0.1188, 0.4005], ["As", 0.1111, 0.8778, 0.3966], ["As", 0.3908, 0.63, 0.4008], ["As", 0.5994, 0.3824, 0.3965], ["As", 0.8813, 0.1314, 0.3975], ["As", 0.6095, 0.8757, 0.396], ["As", 0.8974, 0.6207, 0.3984], ["Al", 0.9964, 0.2516, 0.3523], ["In", 0.2567, 0.0042, 0.3541], ["Al", 0.0003, 0.7504, 0.3524], ["In", 0.2511, 0.4987, 0.3555], ["Al", 0.4907, 0.2469, 0.3528], ["In", 0.7508, 0.9994, 0.3531], ["Al", 0.4984, 0.7497, 0.3526], ["In", 0.752, 0.4975, 0.354], ["As", 0.1142, 0.125, 0.3087], ["As", 0.3858, 0.375, 0.3087], ["As", 0.1142, 0.625, 0.3087], ["As", 0.3858, 0.875, 0.3087], ["As", 0.6142, 0.125, 0.3087], ["As", 0.8858, 0.375, 0.3087], ["As", 0.6142, 0.625, 0.3087], ["As", 0.8858, 0.875, 0.3087], ["Al", 0.0, 0.0, 0.2646], ["In", 0.25, 0.25, 0.2646], ["Al", 0.0, 0.5, 0.2646], ["In", 0.25, 0.75, 0.2646], ["Al", 0.5, 0.0, 0.2646], ["In", 0.75, 0.25, 0.2646], ["Al", 0.5, 0.5, 0.2646], ["In", 0.75, 0.75, 0.2646], ["As", 0.1142, 0.375, 0.2205], ["As", 0.3858, 0.125, 0.2205], ["As", 0.1142, 0.875, 0.2205], ["As", 0.3858, 0.625, 0.2205], ["As", 0.6142, 0.375, 0.2205], ["As", 0.8858, 0.125, 0.2205], ["As", 0.6142, 0.875, 0.2205], ["As", 0.8858, 0.625, 0.2205], ["Al", 0.0, 0.25, 0.1764], ["In", 0.25, 0.0, 0.1764], ["Al", 0.0, 0.75, 0.1764], ["In", 0.25, 0.5, 0.1764], ["Al", 0.5, 0.25, 0.1764], ["In", 0.75, 0.0, 0.1764], ["Al", 0.5, 0.75, 0.1764], ["In", 0.75, 0.5, 0.1764], ["As", 0.1142, 0.125, 0.1323], ["As", 0.3858, 0.375, 0.1323], ["As", 0.1142, 0.625, 0.1323], ["As", 0.3858, 0.875, 0.1323], ["As", 0.6142, 0.125, 0.1323], ["As", 0.8858, 0.375, 0.1323], ["As", 0.6142, 0.625, 0.1323], ["As", 0.8858, 0.875, 0.1323], ["Al", 0.998, 0.0052, 0.0886], ["In", 0.2508, 0.2476, 0.0862], ["Al", 0.001, 0.4956, 0.0875], ["In", 0.2581, 0.7446, 0.0888], ["Al", 0.5028, 0.9963, 0.0877], ["In", 0.7549, 0.2456, 0.0883], ["Al", 0.5018, 0.4998, 0.0875], ["In", 0.7486, 0.7504, 0.0873], ["As", 0.1088, 0.3675, 0.0407], ["As", 0.3904, 0.1186, 0.0433], ["As", 0.1201, 0.8813, 0.0499], ["As", 0.4035, 0.6334, 0.0419], ["As", 0.6082, 0.3607, 0.0452], ["As", 0.8927, 0.1289, 0.0397], ["As", 0.6133, 0.8728, 0.0403], ["As", 0.8814, 0.6183, 0.044], ["Al", 0.9809, 0.2669, 0.9893], ["In", 0.2731, 0.9706, 0.0027], ["Al", 0.0255, 0.741, 0.0093], ["In", 0.2357, 0.5258, 0.0103], ["Al", 0.5172, 0.2246, 0.9969], ["In", 0.7293, 0.0254, 0.0004], ["Al", 0.4914, 0.7694, 0.9883], ["In", 0.7591, 0.4624, 0.004], ["O", 0.4954, 0.0169, 0.8554], ["Hf", 0.2802, 0.7233, 0.8381], ["La", 0.6795, 0.1033, 0.9017], ["O", 0.9316, 0.5804, 0.9213], ["Hf", 0.6327, 0.7248, 0.5205], ["La", 0.2912, 0.4246, 0.8296], ["Hf", 0.3358, 0.9937, 0.6153], ["O", 0.8701, 0.9079, 0.5653], ["O", 0.7225, 0.5167, 0.9462], ["O", 0.3462, 0.6655, 0.6413], ["O", 0.8804, 0.3633, 0.9725], ["O", 0.277, 0.3078, 0.7608], ["La", 0.0305, 0.6739, 0.7602], ["O", 0.1489, 0.5035, 0.7801], ["O", 0.0805, 0.9128, 0.5327], ["O", 0.6768, 0.0987, 0.5604], ["Hf", 0.2905, 0.2969, 0.6146], ["Hf", 0.1907, 0.427, 0.725], ["La", 0.7867, 0.7127, 0.9508], ["O", 0.8771, 0.7137, 0.8014], ["O", 0.2128, 0.0062, 0.8171], ["La", 0.5549, 0.8888, 0.7929], ["Hf", 0.4925, 0.1442, 0.818], ["La", 0.171, 0.728, 0.6618], ["O", 0.7395, 0.2704, 0.4925], ["O", 0.9498, 0.8521, 0.8749], ["Hf", 0.9301, 0.8318, 0.5182], ["Hf", 0.0219, 0.9756, 0.5931], ["La", 0.9874, 0.3864, 0.802], ["La", 0.5226, 0.4701, 0.6809], ["O", 0.0339, 0.1976, 0.9473], ["O", 0.2351, 0.3084, 0.8984], ["O", 0.631, 0.12, 0.7786], ["O", 0.7383, 0.928, 0.7507], ["O", 0.2387, 0.3004, 0.4892], ["O", 0.8541, 0.3805, 0.5669], ["Hf", 0.0719, 0.9247, 0.8381], ["O", 0.3753, 0.7948, 0.7901], ["O", 0.5047, 0.9667, 0.6409], ["O", 0.3591, 0.4942, 0.7247], ["O", 0.7106, 0.8623, 0.6498], ["O", 0.3857, 0.5883, 0.8129], ["Hf", 0.2321, 0.1612, 0.7938], ["La", 0.8751, 0.8804, 0.6989], ["O", 0.0573, 0.0674, 0.8767], ["O", 0.3467, 0.1507, 0.6413], ["O", 0.0691, 0.8312, 0.715], ["O", 0.6494, 0.8211, 0.5704], ["O", 0.9617, 0.0288, 0.6457], ["La", 0.3432, 0.9347, 0.9033], ["O", 0.9273, 0.5815, 0.6216], ["O", 0.2219, 0.6006, 0.559], ["O", 0.1063, 0.1105, 0.4636], ["La", 0.0195, 0.4997, 0.5686], ["La", 0.4769, 0.7873, 0.6737], ["Hf", 0.806, 0.8096, 0.8429], ["O", 0.9539, 0.9747, 0.798], ["O", 0.4137, 0.4085, 0.6184], ["O", 0.344, 0.2147, 0.5627], ["O", 0.2009, 0.5892, 0.8621], ["O", 0.5407, 0.6525, 0.7298], ["O", 0.5745, 0.7112, 0.9516], ["O", 0.6481, 0.7345, 0.8168], ["O", 0.1539, 0.3436, 0.5807], ["La", 0.3636, 0.1964, 0.7094], ["Hf", 0.8469, 0.4325, 0.9127], ["La", 0.1082, 0.6517, 0.9196], ["O", 0.1207, 0.2537, 0.8269], ["La", 0.7488, 0.6859, 0.6156], ["O", 0.4589, 0.4583, 0.4879], ["O", 0.7096, 0.4694, 0.7], ["O", 0.2666, 0.7976, 0.4987], ["O", 0.7392, 0.9698, 0.8366], ["Hf", 0.4083, 0.8714, 0.5244], ["O", 0.0441, 0.3351, 0.7338], ["O", 0.179, 0.0515, 0.5935], ["O", 0.9874, 0.369, 0.8799], ["O", 0.1044, 0.5599, 0.699], ["O", 0.5841, 0.2404, 0.8554], ["O", 0.3536, 0.2294, 0.8316], ["O", 0.6886, 0.5942, 0.5535], ["La", 0.4233, 0.5935, 0.5883], ["O", 0.6114, 0.1359, 0.9714], ["O", 0.4091, 0.0161, 0.4882], ["O", 0.4344, 0.3048, 0.966], ["O", 0.7933, 0.9875, 0.9433], ["O", 0.8568, 0.6917, 0.709], ["O", 0.9635, 0.4717, 0.492], ["O", 0.1806, 0.1034, 0.7371], ["Hf", 0.0858, 0.2364, 0.8892], ["O", 0.41, 0.7644, 0.8755], ["Hf", 0.3928, 0.6382, 0.7551], ["O", 0.1305, 0.6549, 0.9915], ["O", 0.4415, 0.4647, 0.885], ["O", 0.0141, 0.6924, 0.5344], ["La", 0.812, 0.0949, 0.5122], ["O", 0.4964, 0.9186, 0.7258], ["O", 0.1445, 0.7904, 0.8027], ["O", 0.2619, 0.5156, 0.9488], ["O", 0.3909, 0.8659, 0.9712], ["O", 0.3105, 0.8472, 0.5757], ["O", 0.7874, 0.762, 0.4932], ["O", 0.558, 0.8625, 0.4885], ["Hf", 0.7135, 0.3322, 0.838], ["La", 0.2503, 0.9085, 0.747], ["La", 0.2745, 0.4816, 0.5004], ["La", 0.7276, 0.609, 0.764], ["O", 0.7337, 0.7374, 0.8891], ["La", 0.0235, 0.1684, 0.6976], ["O", 0.6262, 0.0895, 0.4667], ["O", 0.8482, 0.1169, 0.7298], ["O", 0.2265, 0.3229, 0.6742], ["O", 0.7782, 0.2679, 0.8941], ["O", 0.1895, 0.8295, 0.8793], ["La", 0.0003, 0.982, 0.937], ["O", 0.7039, 0.0933, 0.6396], ["O", 0.8259, 0.2375, 0.8048], ["O", 0.5547, 0.26, 0.7034], ["Hf", 0.168, 0.7679, 0.5514], ["O", 0.3899, 0.0891, 0.7712], ["O", 0.7599, 0.4785, 0.8623], ["O", 0.2911, 0.9067, 0.6628], ["O", 0.4648, 0.7061, 0.5316], ["O", 0.5759, 0.6209, 0.6368], ["La", 0.56, 0.6333, 0.8817], ["O", 0.4699, 0.9944, 0.5666], ["O", 0.66, 0.4107, 0.7875], ["La", 0.7296, 0.3005, 0.7356], ["La", 0.7734, 0.4531, 0.511], ["La", 0.4999, 0.1601, 0.5282], ["O", 0.9687, 0.7996, 0.966], ["O", 0.9632, 0.1244, 0.5614], ["La", 0.1553, 0.1707, 0.5345], ["O", 0.2013, 0.9959, 0.9474], ["O", 0.299, 0.7309, 0.7191], ["O", 0.0875, 0.8166, 0.6048], ["La", 0.9149, 0.4914, 0.6849], ["O", 0.1513, 0.5898, 0.4582], ["O", 0.9177, 0.9535, 0.474], ["O", 0.6355, 0.6095, 0.4657], ["Hf", 0.3532, 0.3941, 0.9269], ["La", 0.624, 0.0464, 0.7012], ["Hf", 0.8068, 0.0565, 0.7863], ["O", 0.8931, 0.2965, 0.6662], ["La", 0.8329, 0.2157, 0.6093], ["Hf", 0.6367, 0.9703, 0.6029], ["O", 0.8902, 0.4978, 0.759]]}, "definitions": "The barrier for holes is the channel's valence edge less the insulator's, and that for electrons is the insulator's conduction edge less the channel's. By our own rule, the glass's valence edge passes over one filled level for every 20 anions, which in oxides usually puts it 0.2 to 0.7 eV under the highest, and with nitrogen can put it further. Its conduction edge passes over up to as many empty levels that are spread over fewer than ten atoms.", "run_times": ["r²SCAN and HSE06 on the channel's crystal in our DFT code (8 atoms): 322 s on 16 vCPUs (Intel Xeon).", "melt, quench and vibrations of the glass with PET-MAD, 6 runs (100 atoms): 1,805 to 3,463 s each on 4 vCPUs (AMD EPYC).", "r²SCAN relaxation of the glass in our DFT code, 6 runs (100 atoms): 272 to 474 s each on 16 vCPUs (AMD EPYC, Intel Xeon).", "levels of the glass in our DFT code, once with HSE06 and twice with dielectric-dependent PBE0, 6 runs (100 atoms): 453 to 999 s each on 16 vCPUs (AMD EPYC, Intel Xeon).", "melt and quench of the insulator on the channel with PET-MAD, 10 runs (235 atoms): 519 to 1,931 s each on 16 vCPUs (AMD EPYC, Intel Xeon).", "r²SCAN relaxation of the stack in our DFT code, 10 runs (235 atoms): 306 to 987 s each on 16 vCPUs (AMD EPYC, Intel Xeon)."]}